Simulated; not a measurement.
{"formula": "TaRhPt", "space_group": "Imm2", "property": "electric field gradients and quadrupole couplings", "method": {"name": "r²SCAN", "program": "dft", "known_error": "These runs use's own PAW data, which differ from the ground state's."}, "notes": ["The gradients are for atoms at rest. Vzz is the tensor's principal value of largest size. A coupling is the size of eQVzz/h, for the isotope's tabulated quadrupole moment Q (Stone, IAEA, INDC(NDS)-0833, 2021).", "Spin–orbit coupling is left out, which can move the gradients at and beside Ta and Pt. In our tests it moved some heavy elements' by next to nothing, and Bi's in Bi₂Se₃ by over half.", "We haven't compared a gradient at Pt with measurement, so the known error doesn't cover it."], "caution": "Some of these results are doubtful; see the notes after them.", "structure": {"cell": {"a": 2.859, "b": 3.782, "c": 8.569}, "sites": [["Ta", "2a", 0, 0, 0], ["Rh", "2a", 0, 0, 0.3431], ["Pt", "2a", 0, 0, 0.6696]], "relaxed_in": "r²SCAN", "starting_structure": "a calculated one from the Alexandria database"}, "values": {"sites": {"Ta": {"Vzz_1e21_V_per_m2": 5.5, "asymmetry": 0.68, "isotope": "181Ta", "quadrupole_coupling_size_MHz": 422, "highest_NQR_line_MHz": 86.0}, "Rh": {"Vzz_1e21_V_per_m2": -6.28, "asymmetry": 0.83}, "Pt": {"Vzz_1e21_V_per_m2": -12.3, "asymmetry": 0.79, "Vzz_axis": "along c (along its bonds to Rh and Ta)"}}}, "ground_state": {"method": "r²SCAN", "program": "dft", "energy_above_hull_meV_per_atom": 69, "magnetic_order": "none"}, "notes_on_the_results": {"notes": ["By Löwdin's projections in the DFT code, Pt's d orbitals hold 8.88 electrons, and dxy + dx²−y² − (dxz + dyz)/2 − dz² is −0.04, with z along the axis of Vzz. These counts move charge from anions to cations, so they compare only between sites with like neighbours, and to about 0.03 electron. A positive imbalance makes Vzz more positive, but uneven p orbitals, which aren't counted, often outweigh it.", "The gradient at Pt is what is left of large parts that cancel.", "At Ta and Rh, a coarser mesh of k-points may change the gradient by up to a quarter, or by 0.04 × 10²¹ V/m² where it is small.", "Where the asymmetry is near 1, Vzz's sign and axis say little."]}, "run_times": {"this_property": ["r²SCAN single point with electric field gradients (3 atoms, 24,000 k-points): 3.1 min on 16 vCPUs (Intel Xeon).", "r²SCAN single point with electric field gradients on a coarser k-mesh as a check (3 atoms, 8,232 k-points): 66 s on 4 vCPUs (Intel Xeon).", "r²SCAN single point (3 atoms, 4,608 k-points): 22 s on 4 vCPUs (AMD EPYC).", "Together these used 55 vCPU-minutes."]}}